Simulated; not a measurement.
{"material": "amorphous Ge₁₆Sb₇Se₇₀Te₇", "family": "selector and phase-change alloys", "design": {"base": "Se", "second": "Te", "second_percent": 7, "third": "Sb", "third_percent": 7, "fourth": "Ge", "fourth_percent": 16}, "nominal_atomic_percent": {"Ge": 16.0, "Sb": 7.0, "Se": 70.0, "Te": 7.0}, "method": "One cell of this glass, which learned potentials quenched from the melt and DFT then relaxed. One cell's values scatter about the glass's. The melts were cooled under a load, which was chosen to bring six trial glasses near their measured densities. So fast a quench leaves more disorder than a real glass has, and the composition may really crystallise or unmix. VASP then calculated the cells in r²SCAN+rVV10 at one k-point, without spin. A cell counts as relaxed if no force is over 0.15 eV/Å. A learned potential proposes how the ions follow a strain or a field, and directions in which it slides are pinned. That can leave one cell's modulus a fifth too high. The moduli are Voigt's averages, an upper bound. Neighbours are counted within 0.4 Å of the sum of their covalent radii but not across four-membered rings, and their means are over the atoms. The mean bond length averages each kind of bond's median. The formation energy is from the elements' crystals and molecules, whose runs had their own cutoff and k-meshes, with no correction. The electrons' responses are plain r²SCAN's. The spectrum is of independent electrons on a finer mesh, with the empty bands raised by HSE06's shift. Tauc's line is fitted where α is 100,000 to 400,000 per cm. The index is at 1550 nm, from that spectrum alone. The index leaves out the defects' absorption, below the Tauc gap or under 0.25 eV in r²SCAN. A nearly gapless cell's index can be a fifth from the others'.", "check_against_measurements": {"summary": "Against measurements on chalcogenide films and glasses, this method's mean error, and its root-mean-square error in a change, were: density 3% low and 4% (32 cases, and 1 with no value); Young's modulus 14% low and 20% (32 cases); index 7% high and 11% (18 cases); dielectric constant κ 4% high and 24% (8 cases, and 2 with no value); Tauc gap 22% low and 29% (27 cases). Over amorphous materials of all sorts, they were 1% high and 2% for 50 bond lengths, and 1% high and 13% for 53 coordination numbers. Between like materials the Tauc gap did no better than predicting no change. There were too few cases to judge dielectric constant κ. No formation energy or thermal conductivity was compared.", "properties": {"density": {"bar": "met", "least_change_taken_as_resolved": "10%"}, "Young's modulus": {"bar": "missed, with an error in a change of 20%, against a bar of 13% and 44% for predicting no change", "least_change_taken_as_resolved": "22%"}, "refractive index": {"bar": "missed, with an error in a change of 11%, against a bar of 3.5% and 22% for predicting no change", "least_change_taken_as_resolved": "13%"}, "mean bond length": {"bar": "missed, with an error in a change of 2.7% among films, against a bar of 2% and 22% for predicting no change", "least_change_taken_as_resolved": "4%"}, "mean coordination number": {"bar": "missed, with an error in a change of 13% (15% among films), against a bar of 10% and 69% for predicting no change", "least_change_taken_as_resolved": "17%"}}, "failed": {"Tauc gap, between like materials": "an error in a change of 29%, against a bar of 9% and 24% for predicting no change"}}, "atoms_in_the_cell": {"Ge": 16, "Sb": 6, "Se": 69, "Te": 7}, "density_g_per_cm3": 4.505, "youngs_modulus_gpa": 13.392, "mean_coordination": 2.449, "mean_bond_length_angstrom": 2.441, "formation_energy_ev_per_atom": -0.094, "static_dielectric_constant": 11.852, "refractive_index": 2.742, "tauc_gap_ev": 1.45, "bulk_modulus_gpa": 12.03, "shear_modulus_gpa": 5.094, "electronic_dielectric_constant": 7.377, "hse06_gap_between_levels_at_gamma_ev": 1.378, "failures": [], "structure_from_the_learned_potential": {"cubic_cell_side_angstrom": 14.436, "positions_angstrom": {"Ge": [[13.907, 0.338, 7.187], [11.632, 4.267, 10.606], [7.173, 12.592, 4.018], [11.753, 3.16, 14.07], [7.32, 1.794, 2.79], [0.307, 7.599, 4.747], [14.288, 4.099, 2.255], [3.584, 0.476, 11.682], [4.335, 12.582, 5.197], [9.435, 10.569, 13.795], [1.819, 11.478, 11.995], [6.509, 8.188, 14.163], [2.876, 0.818, 6.931], [13.277, 1.202, 1.622], [0.62, 7.368, 10.351], [5.737, 2.538, 13.911]], "Sb": [[13.426, 12.129, 9.374], [12.258, 8.312, 11.679], [6.465, 3.93, 5.106], [13.854, 11.513, 4.162], [3.837, 4.538, 12.149], [6.6, 10.551, 11.556]], "Se": [[11.423, 9.132, 2.292], [7.931, 6.075, 6.796], [7.756, 2.77, 0.661], [11.521, 5.442, 0.156], [5.614, 5.604, 3.297], [9.218, 10.107, 11.499], [0.668, 7.627, 2.384], [0.951, 2.2, 6.968], [10.972, 1.623, 1.269], [12.159, 5.157, 2.411], [7.977, 0.817, 9.676], [12.035, 0.785, 5.753], [11.491, 6.018, 5.683], [2.81, 14.336, 4.746], [3.616, 10.857, 13.42], [0.364, 12.657, 6.767], [8.771, 2.879, 4.262], [2.895, 8.638, 13.954], [10.242, 1.006, 9.139], [13.666, 9.876, 2.053], [5.096, 0.259, 13.519], [13.541, 9.414, 5.704], [11.0, 8.901, 0.001], [4.712, 13.825, 9.889], [10.148, 12.803, 14.18], [6.443, 9.038, 7.724], [12.655, 12.279, 11.962], [13.511, 13.369, 1.115], [3.873, 3.769, 0.224], [3.461, 10.815, 6.533], [8.863, 10.989, 4.475], [6.513, 10.986, 8.967], [7.865, 6.321, 0.176], [4.503, 8.187, 1.119], [8.231, 13.269, 10.944], [10.656, 12.486, 4.492], [11.019, 2.388, 11.985], [13.745, 5.463, 5.302], [0.711, 5.24, 9.249], [13.335, 0.291, 9.456], [1.789, 5.337, 2.549], [2.83, 13.394, 8.479], [14.336, 7.035, 12.586], [10.588, 6.233, 11.416], [5.18, 11.55, 3.226], [7.341, 10.307, 0.469], [1.498, 13.831, 12.14], [11.395, 6.209, 7.986], [7.895, 14.002, 2.261], [11.062, 11.677, 8.257], [6.278, 3.718, 11.92], [14.345, 2.064, 3.536], [1.867, 11.287, 3.129], [13.974, 3.84, 10.707], [14.118, 10.658, 12.783], [2.234, 10.636, 9.767], [4.871, 5.528, 8.927], [8.914, 6.952, 2.174], [5.147, 2.249, 3.586], [2.619, 2.534, 11.035], [6.031, 8.0, 11.855], [14.202, 2.845, 0.016], [13.369, 8.703, 9.328], [2.77, 8.404, 10.204], [8.158, 13.711, 13.283], [4.75, 2.092, 7.586], [6.366, 13.544, 6.036], [2.316, 7.301, 6.042], [10.655, 3.908, 8.455]], "Te": [[3.719, 4.365, 6.952], [6.978, 7.678, 3.697], [7.324, 4.694, 8.851], [8.921, 8.237, 7.764], [3.848, 8.917, 4.813], [10.25, 13.715, 6.922], [1.592, 13.014, 1.221]]}}, "structure_relaxed_by_dft": {"cubic_cell_side_angstrom": 14.479, "positions_angstrom": {"Ge": [[14.024, 0.309, 7.205], [11.597, 4.204, 10.56], [7.214, 12.643, 4.125], [11.742, 3.147, 14.045], [7.507, 1.749, 2.782], [0.287, 7.682, 4.692], [14.3, 4.22, 2.126], [3.603, 0.459, 11.786], [4.329, 12.611, 5.279], [9.453, 10.477, 13.825], [1.769, 11.529, 12.154], [6.479, 8.178, 14.149], [2.924, 0.833, 7.074], [13.415, 1.227, 1.571], [0.489, 7.409, 10.432], [5.782, 2.478, 13.989]], "Sb": [[13.374, 12.175, 9.472], [12.071, 8.196, 11.757], [6.576, 3.81, 5.135], [14.017, 11.664, 4.349], [3.862, 4.496, 12.223], [6.597, 10.542, 11.516]], "Se": [[11.296, 9.372, 2.395], [7.887, 6.087, 6.827], [7.848, 2.698, 0.621], [11.441, 5.416, 0.13], [5.668, 5.418, 3.291], [9.211, 10.029, 11.526], [0.468, 7.828, 2.319], [0.992, 2.211, 7.059], [11.084, 1.533, 1.191], [12.114, 5.13, 2.375], [8.093, 0.719, 9.643], [12.192, 0.768, 5.714], [11.506, 6.317, 5.737], [2.839, 14.415, 4.87], [3.529, 10.798, 13.561], [0.495, 12.671, 6.885], [8.925, 2.924, 4.231], [2.873, 8.517, 13.904], [10.362, 0.994, 9.139], [13.541, 10.117, 2.169], [5.07, 0.206, 13.664], [13.82, 9.534, 5.848], [11.111, 8.928, 0.093], [4.817, 13.891, 10.031], [10.139, 12.721, 14.228], [6.415, 9.317, 7.463], [12.718, 12.45, 12.042], [13.876, 13.516, 0.9], [3.94, 3.728, 0.271], [3.477, 10.764, 6.525], [8.849, 10.984, 4.683], [6.718, 11.091, 8.929], [7.892, 6.329, 0.064], [4.472, 8.12, 1.065], [8.374, 13.232, 10.943], [10.707, 12.399, 4.535], [11.028, 2.319, 11.954], [13.697, 5.578, 5.263], [0.676, 5.282, 9.331], [13.413, 0.299, 9.471], [1.698, 5.558, 2.277], [2.976, 13.431, 8.586], [14.234, 7.053, 12.658], [10.478, 6.131, 11.385], [5.186, 11.742, 3.228], [7.354, 10.264, 0.459], [1.5, 13.888, 12.152], [11.379, 6.263, 8.041], [8.163, 13.988, 2.415], [11.0, 11.784, 8.278], [6.27, 3.582, 11.947], [14.474, 2.197, 3.452], [1.813, 11.297, 2.975], [13.944, 3.878, 10.761], [14.111, 10.785, 12.949], [2.106, 10.705, 9.895], [4.89, 5.572, 9.1], [8.887, 6.957, 2.098], [5.339, 2.025, 3.64], [2.592, 2.501, 11.133], [5.958, 8.017, 11.829], [14.198, 2.913, 14.412], [13.22, 8.709, 9.452], [2.624, 8.446, 10.195], [8.181, 13.632, 13.304], [4.823, 2.124, 7.651], [6.362, 13.511, 6.171], [2.393, 7.236, 5.776], [10.684, 3.89, 8.375]], "Te": [[3.802, 4.406, 7.096], [6.9, 7.601, 3.582], [7.339, 4.74, 8.906], [8.804, 8.312, 7.64], [3.85, 8.977, 4.667], [10.324, 13.789, 6.853], [1.853, 13.411, 1.546]]}}, "run_times": ["melt and quench on a learned NEP in LAMMPS, and an anneal on PET-MAD-S 1.6, 6 runs (98 to 102 atoms): 723 to 1,792 s each on 4 vCPUs (AMD EPYC, Intel Xeon).", "r²SCAN+rVV10 relaxation in VASP, 6 runs (98 to 102 atoms): 607 to 1,290 s each on 16 vCPUs (AMD EPYC, Intel Xeon).", "r²SCAN response to a field in VASP, 4 runs (98 to 102 atoms): 1,127 to 2,483 s each on 16 vCPUs (AMD EPYC, Intel Xeon).", "r²SCAN+rVV10 force constants in VASP, 4 runs (98 to 102 atoms): 409 to 881 s each on 16 vCPUs (AMD EPYC, Intel Xeon).", "r²SCAN+rVV10 elastic constants in VASP, 6 runs (98 to 102 atoms): 781 to 1,538 s each on 16 vCPUs (AMD EPYC, Intel Xeon).", "HSE06 levels in VASP, 4 runs (98 to 102 atoms): 209 to 418 s each on 16 vCPUs (AMD EPYC, Intel Xeon).", "r²SCAN optical spectrum in VASP, 4 runs (98 to 102 atoms): 445 to 1,102 s each on 16 vCPUs (Intel Xeon)."]}